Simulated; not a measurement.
{"formula": "Ni2Pd2Pt5", "space_group": "C2/m", "property": "electric field gradients and quadrupole couplings", "method": {"name": "r²SCAN", "program": "our DFT code", "known_error": "These runs use our DFT code's usual PAW data, as the ground state did."}, "notes": ["The gradients are for atoms at rest. Vzz is the tensor's principal value of largest size. A coupling is the size of eQVzz/h, for the isotope's tabulated quadrupole moment Q (Stone, IAEA, INDC(NDS)-0833, 2021). A site's number counts its element's sites in the structure's order.", "Spin–orbit coupling is left out, which can move the gradients at and beside Pt. In our tests it moved some heavy elements' by next to nothing, and Bi's in Bi₂Se₃ by over half.", "The gradients are those of the magnetic state, whose order, uneven filling of the orbitals or slight distortion can give a site a gradient or an asymmetry that the structure's symmetry forbids. Where it makes a site's atoms differ, the largest is given. An NQR line leaves out the hyperfine field of that order, which would split it.", "The remaining notes are on the crystal's structure and ground state.", "r²SCAN can give a metal moments that are too large, or that the real one lacks, and can choose the wrong order."], "caution": "Some of these results are doubtful; see the notes after them.", "values": {"sites": {"Ni": {"Vzz_1e21_V_per_m2": 3.39, "asymmetry": 0.22, "isotope": "61Ni", "quadrupole_coupling_size_MHz": 13.3, "highest_NQR_line_MHz": 6.69}, "Pd": {"Vzz_1e21_V_per_m2": -1.18, "asymmetry": 0.37, "isotope": "105Pd", "quadrupole_coupling_size_MHz": 18.8, "highest_NQR_line_MHz": 5.5}, "Pt1": {"Vzz_1e21_V_per_m2": -2.6, "asymmetry": 0.77, "Vzz_axis": "towards a neighbouring Pd"}, "Pt2": {"Vzz_1e21_V_per_m2": 1.16, "asymmetry": 0.11, "Vzz_axis": "at 52° to its shortest bond (to Ni)"}, "Pt3": {"Vzz_1e21_V_per_m2": -1.08, "asymmetry": 0.14, "Vzz_axis": "at 74° to its shortest bond (to Ni)"}}}, "structure": {"cell": {"a": 11.694, "b": 3.863, "c": 6.065, "beta": 109.13}, "sites": [["Ni", "4i", 0.3334, 0, 1.0017], ["Pd", "4i", 0.2218, 0, 0.3231], ["Pt", "2a", 0, 0, 0], ["Pt", "4i", 0.1172, 0, 0.6846], ["Pt", "4i", 0.4467, 0, 0.6733]], "relaxed_in": "r²SCAN", "starting_structure": "a calculated one from the Alexandria database"}, "ground_state": {"method": "r²SCAN", "program": "our DFT code", "energy_above_hull_meV_per_atom": 40, "magnetic_order": "ferromagnetic"}, "notes_on_the_results": {"notes": ["By Löwdin's projections in our DFT code, Pt1's d orbitals hold 8.95 electrons, and dxy + dx²−y² − (dxz + dyz)/2 − dz² is −0.05, with z along the axis of Vzz; Pt2's d orbitals hold 9.01 electrons, and dxy + dx²−y² − (dxz + dyz)/2 − dz² is −0.03, with z along the axis of Vzz; Pt3's d orbitals hold 8.99 electrons, and dxy + dx²−y² − (dxz + dyz)/2 − dz² is −0.04, with z along the axis of Vzz. These counts move charge from anions to cations, so they compare only between sites with like neighbours, and to about 0.03 electron. A positive imbalance makes Vzz more positive, but uneven p orbitals, which aren't counted, often outweigh it.", "The gradient at Pd, Pt1, Pt2 and Pt3 is what is left of large parts that cancel. In our repeats of gradients over 0.3 × 10²¹ V/m² that passed our other checks, our DFT code's and VASP's sizes differed by over a quarter at 3 of 36 sites of Pd.", "The gradient at Ni is less sure than the known error says. In our repeats of gradients over 0.3 × 10²¹ V/m² that passed our other checks, our DFT code's and VASP's sizes differed by over a quarter at 17 of 48 sites of Ni, against 4% of the sites of most other elements.", "At Ni and Pd, a coarser mesh of k-points may change the gradient by up to a quarter, or by 0.04 × 10²¹ V/m² where it is small.", "We haven't compared a gradient at Pt1, Pt2 and Pt3 with measurement, so the known error doesn't cover it."]}, "run_times": {"this_property": ["Our DFT code, r²SCAN single point with electric field gradients (9 atoms, 3,402 k-points, spin-polarised): 13 min on 16 vCPUs (Intel Xeon).", "Our DFT code, r²SCAN single point with electric field gradients on a coarser k-mesh as a check (9 atoms, 1,617 k-points, spin-polarised): 2.7 min on 16 vCPUs (Intel Xeon).", "Our DFT code, r²SCAN single point (9 atoms, 864 k-points, spin-polarised): 4.0 min on 16 vCPUs (Intel Xeon).", "Together these used 5.3 vCPU-hours."]}}